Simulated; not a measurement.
{"series": "H that leaves one passivated site, to end in a nearby bond (at H115, a dangling bond on Ga, backed by two As and one O) in a stack of Al₂O₃ on Ga-terminated GaAs(001), by the charge", "what_changes": "the charge", "about": "These values are gathered from the members' own records, and the series may have further members that aren't given here. A pair of members is compared in the methods that have both. The methods disagree on it if two put it in opposite orders, each by more than any stated margin, and it's otherwise too close to tell if one is within that margin. Signs are counted likewise. A percentage is null where the mean size is within the margin. Agreement between methods doesn't show that they're right.", "quantities": [{"quantity": "the reverse barrier, in eV", "methods_and_checks": [{"for": ["no added charge"], "about": "Plane-wave PAW DFT, with waves that fade out about a cutoff of 510 eV and end at 561, the one k-point (¼, ¼, ¼) and 0.01 eV of Gaussian smearing. A learned potential proposed each route, and r²SCAN and HSE06 each relaxed its ends and its elastic band, unless a member's note says otherwise. The other hybrids are single points on HSE06's path, and the other functionals on r²SCAN's. Each member has its own lowest route, so the partner atoms can differ, as well as what the series changes. A route has a start and an end. Each is this route's own local minimum, with the reactants or the products side by side, and their lowest form can lie well under it. Against 10 measured activation energies of H₂'s reaction with dangling bonds and of the H's loss, with zero-point terms, HSE06 was 0.35 eV off on average (16% of their size). That missed our marks, but beat predicting no change between like cases. The others' mean misses were: HISS 0.36 eV (17%), r²SCAN 0.39 eV (18%). At the Si and Ge of a channel, its barriers counted from H₂ in the gas were on average 0.33 eV too low (21%), and its energies to free an H atom 0.48 eV too high (18%). Some of the measured barriers count from H₂ dissolved in the oxide, which could move that first error by 0.1 eV (6%) either way. Those are all in Si, SiGe, SiC or SiO₂, and no other material's, passivant's or step's energy was checked."}, {"for": ["+1"], "about": "Plane-wave PAW DFT, with waves that fade out about a cutoff of 510 eV and end at 561, the one k-point (¼, ¼, ¼) and 0.01 eV of Gaussian smearing. A learned potential proposed each route, and r²SCAN and HSE06 each relaxed its ends and its elastic band, unless a member's note says otherwise. The other hybrids are single points on HSE06's path, and the other functionals on r²SCAN's. Each member has its own lowest route, so the partner atoms can differ, as well as what the series changes. A route has a start and an end. Each is this route's own local minimum, with the reactants or the products side by side, and their lowest form can lie well under it. Against 10 measured activation energies of H₂'s reaction with dangling bonds and of the H's loss, with zero-point terms, HSE06 was 0.35 eV off on average (16% of their size). That missed our marks, but beat predicting no change between like cases. The others' mean misses were: HISS 0.36 eV (17%), r²SCAN 0.39 eV (18%). At the Si and Ge of a channel, its barriers counted from H₂ in the gas were on average 0.33 eV too low (21%), and its energies to free an H atom 0.48 eV too high (18%). Some of the measured barriers count from H₂ dissolved in the oxide, which could move that first error by 0.1 eV (6%) either way. Those are all in Si, SiGe, SiC or SiO₂, and no other material's, passivant's or step's energy was checked. For Al₂O₃ on Ga-terminated GaAs(001), the HSE06 barrier for holes from GaAs into amorphous Al₂O₃, as a mean over its interfaces, is 0.04 eV (1%) under the median of 3 laboratories' measurements, which span 0.7 eV. For Al₂O₃ on Ga-terminated GaAs(001), the HSE06 barrier for electrons from the valence edge of GaAs into amorphous Al₂O₃, as a mean over its interfaces, is 0.83 eV (24%) under the median of 2 laboratories' measurements. "}], "members": [{"member": "no added charge", "note": "It breaks As92–Ga100 and Ga103–H258. It forms As92–H258. In HSE06 and r²SCAN H258 ends on As92 alone, and not midway in a bond. In HSE06 and r²SCAN the top still has the end's bonds unstretched. They change between other images, where a top of their own wasn't climbed, and could be higher. In HSE06 the path passes a well of at least 0.26 eV, so it is more than one step, and only one of its tops was climbed.", "HSE06": 0.68, "HISS": 0.72, "r²SCAN": 0.69, "RPBE": 0.64}, {"member": "+1", "note": "It breaks As92–Ga100 and Ga103–H258. It forms As92–H258. In HSE06 and r²SCAN H258 ends on As92 alone, and not midway in a bond. In r²SCAN another route's end, with the products placed otherwise, lies 0.41 eV under this one's, so the barrier from there is that much higher.", "HSE06": 0.2, "HISS": 0.22, "r²SCAN": 0.18}], "agreement": {"margin": 0.05, "all methods": {"on_each_member's_sign": {"agree": 2, "disagree": 0}, "on_each_pair's_order": {"agree": 1, "disagree": 0}}, "HISS against HSE06": {"on_each_member's_sign": {"agree": 2, "disagree": 0}, "on_each_pair's_order": {"agree": 1, "disagree": 0}, "mean_difference": 0.03, "mean_absolute_difference_as_percent_of_the_mean_size": 6.8, "mean_absolute_difference_in_changes_between_members_as_percent_of_their_mean_size": 4.2}, "r²SCAN against HSE06": {"on_each_member's_sign": {"agree": 2, "disagree": 0}, "on_each_pair's_order": {"agree": 1, "disagree": 0}, "mean_difference": -0.005, "mean_absolute_difference_as_percent_of_the_mean_size": 3.4, "mean_absolute_difference_in_changes_between_members_as_percent_of_their_mean_size": 6.2}}}, {"quantity": "the top's height over the separated reactants, with the site neutral, any molecule in the gas and any carrier at the band edge of GaAs, in eV", "methods_and_checks": [{"for": ["no added charge"], "about": "Plane-wave PAW DFT, with waves that fade out about a cutoff of 510 eV and end at 561, the one k-point (¼, ¼, ¼) and 0.01 eV of Gaussian smearing. A learned potential proposed each route, and r²SCAN and HSE06 each relaxed its ends and its elastic band, unless a member's note says otherwise. The other hybrids are single points on HSE06's path, and the other functionals on r²SCAN's. Each member has its own lowest route, so the partner atoms can differ, as well as what the series changes. A route has a start and an end. Each is this route's own local minimum, with the reactants or the products side by side, and their lowest form can lie well under it. Against 10 measured activation energies of H₂'s reaction with dangling bonds and of the H's loss, with zero-point terms, HSE06 was 0.35 eV off on average (16% of their size). That missed our marks, but beat predicting no change between like cases. The others' mean misses were: HISS 0.36 eV (17%), r²SCAN 0.39 eV (18%). At the Si and Ge of a channel, its barriers counted from H₂ in the gas were on average 0.33 eV too low (21%), and its energies to free an H atom 0.48 eV too high (18%). Some of the measured barriers count from H₂ dissolved in the oxide, which could move that first error by 0.1 eV (6%) either way. Those are all in Si, SiGe, SiC or SiO₂, and no other material's, passivant's or step's energy was checked."}, {"for": ["+1"], "about": "Plane-wave PAW DFT, with waves that fade out about a cutoff of 510 eV and end at 561, the one k-point (¼, ¼, ¼) and 0.01 eV of Gaussian smearing. A learned potential proposed each route, and r²SCAN and HSE06 each relaxed its ends and its elastic band, unless a member's note says otherwise. The other hybrids are single points on HSE06's path, and the other functionals on r²SCAN's. Each member has its own lowest route, so the partner atoms can differ, as well as what the series changes. A route has a start and an end. Each is this route's own local minimum, with the reactants or the products side by side, and their lowest form can lie well under it. Against 10 measured activation energies of H₂'s reaction with dangling bonds and of the H's loss, with zero-point terms, HSE06 was 0.35 eV off on average (16% of their size). That missed our marks, but beat predicting no change between like cases. The others' mean misses were: HISS 0.36 eV (17%), r²SCAN 0.39 eV (18%). At the Si and Ge of a channel, its barriers counted from H₂ in the gas were on average 0.33 eV too low (21%), and its energies to free an H atom 0.48 eV too high (18%). Some of the measured barriers count from H₂ dissolved in the oxide, which could move that first error by 0.1 eV (6%) either way. Those are all in Si, SiGe, SiC or SiO₂, and no other material's, passivant's or step's energy was checked. For Al₂O₃ on Ga-terminated GaAs(001), the HSE06 barrier for holes from GaAs into amorphous Al₂O₃, as a mean over its interfaces, is 0.04 eV (1%) under the median of 3 laboratories' measurements, which span 0.7 eV. For Al₂O₃ on Ga-terminated GaAs(001), the HSE06 barrier for electrons from the valence edge of GaAs into amorphous Al₂O₃, as a mean over its interfaces, is 0.83 eV (24%) under the median of 2 laboratories' measurements. "}], "members": [{"member": "no added charge", "note": "It breaks As92–Ga100 and Ga103–H258. It forms As92–H258. In HSE06 and r²SCAN H258 ends on As92 alone, and not midway in a bond. In HSE06 and r²SCAN the top still has the end's bonds unstretched. They change between other images, where a top of their own wasn't climbed, and could be higher. In HSE06 the path passes a well of at least 0.26 eV, so it is more than one step, and only one of its tops was climbed.", "HSE06": 2.14, "HISS": 2.3, "r²SCAN": 2.15, "RPBE": 1.97}, {"member": "+1", "note": "It breaks As92–Ga100 and Ga103–H258. It forms As92–H258. In HSE06 and r²SCAN H258 ends on As92 alone, and not midway in a bond. In r²SCAN another route's end, with the products placed otherwise, lies 0.41 eV under this one's, so the barrier from there is that much higher.", "HSE06": 1.3, "HISS": 1.25, "r²SCAN": 1.5}], "agreement": {"margin": 0.05, "all methods": {"on_each_member's_sign": {"agree": 2, "disagree": 0}, "on_each_pair's_order": {"agree": 1, "disagree": 0}}, "HISS against HSE06": {"on_each_member's_sign": {"agree": 2, "disagree": 0}, "on_each_pair's_order": {"agree": 1, "disagree": 0}, "mean_difference": 0.055, "mean_absolute_difference_as_percent_of_the_mean_size": 6.1, "mean_absolute_difference_in_changes_between_members_as_percent_of_their_mean_size": 25.0}, "r²SCAN against HSE06": {"on_each_member's_sign": {"agree": 2, "disagree": 0}, "on_each_pair's_order": {"agree": 1, "disagree": 0}, "mean_difference": 0.105, "mean_absolute_difference_as_percent_of_the_mean_size": 6.1, "mean_absolute_difference_in_changes_between_members_as_percent_of_their_mean_size": 22.6}}}]}